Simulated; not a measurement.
{"formula": "Zr2Ga", "space_group": "P-62m", "property": "electric field gradients and quadrupole couplings", "method": {"name": "r²SCAN", "program": "dft", "known_error": "In our tests on 74 crystals, none a known magnet or with a U, 83 quadrupole couplings lay typically 10% from the measured ones, but small ones can be far off, and in four salts with nearly degenerate d orbitals Fe's Mössbauer splittings were mostly 1.6 to 3 times too large."}, "notes": ["The gradients are for atoms at rest. Vzz is the tensor's principal value of largest size. A coupling is the size of eQVzz/h, for the isotope's tabulated quadrupole moment Q (Stone, IAEA, INDC(NDS)-0833, 2021). A site's number counts its element's sites in the structure's order."], "caution": "Some of these results are doubtful; see the notes after them.", "structure": {"cell": {"a": 7.553, "c": 3.769}, "sites": [["Zr", "3f", 0.4021, 0, 0], ["Zr", "3g", 0.7357, 0, 0.5], ["Ga", "1a", 0, 0, 0], ["Ga", "2d", "1/3", "2/3", 0.5]], "relaxed_in": "r²SCAN", "starting_structure": "a calculated one from the Alexandria database"}, "values": {"sites": {"Zr1": {"Vzz_1e21_V_per_m2": -2.57, "asymmetry": 0.67, "isotope": "91Zr", "quadrupole_coupling_size_MHz": 10.9, "highest_NQR_line_MHz": 3.06}, "Zr2": {"Vzz_1e21_V_per_m2": 2.18, "asymmetry": 0.48, "isotope": "91Zr", "quadrupole_coupling_size_MHz": 9.26, "highest_NQR_line_MHz": 2.67}, "Ga1": {"Vzz_1e21_V_per_m2": -1.29, "asymmetry": 0.04, "Vzz_axis": "along c", "isotope": "69Ga", "quadrupole_coupling_size_MHz": 5.33, "highest_NQR_line_MHz": 2.67}, "Ga2": {"Vzz_1e21_V_per_m2": 6.59, "asymmetry": 0.04, "Vzz_axis": "along c", "isotope": "69Ga", "quadrupole_coupling_size_MHz": 27.2, "highest_NQR_line_MHz": 13.6}}}, "ground_state": {"method": "r²SCAN", "program": "dft", "energy_above_hull_meV_per_atom": 27, "magnetic_order": "antiferromagnetic"}, "notes_on_the_results": {"notes": ["By Löwdin's projections, Ga1's p orbital along the axis of Vzz holds 0.87 electrons, and the two across it 0.95 each on average; Ga2's p orbital along the axis of Vzz holds 0.80 electrons, and the two across it 0.95 each on average. These counts move charge from anions to cations, so they compare only between sites with like neighbours, and to about 0.03 electron. In our tests an imbalance of under 0.2 electron followed the gradient poorly.", "At Zr1 and Zr2, a coarser mesh of k-points may change the gradient by up to a quarter, or by 0.04 × 10²¹ V/m² where it is small.", "The gradients are those of the magnetic state, whose order, uneven filling of the orbitals or slight distortion can give a site a gradient or an asymmetry that the structure's symmetry forbids. Where it makes a site's atoms differ, the largest is given. Vzz runs from −2.57 to −2.42 at Zr1 and from +1.37 to +2.18 at Zr2. An NQR line leaves out the hyperfine field of that order, which would split it.", "The remaining notes are on the crystal's structure and ground state.", "The crystal lies 27 meV per atom above another structure of this formula, a measured one (COD 1524521) in space group I4/mcm.", "DFT often gives a metal weak moments that the real one lacks, so this one's may not be real."]}, "run_times": {"this_property": ["r²SCAN single point with electric field gradients, 2 runs (18 atoms, spin-polarised): 75 s (7×7×7 k-mesh) and 2.5 min (9×9×9 k-mesh) on 16 vCPUs (AMD EPYC).", "r²SCAN single point (18 atoms, 7×7×7 k-mesh, spin-polarised): 1.8 min on 16 vCPUs (AMD EPYC).", "Together these used 89 vCPU-minutes."]}}